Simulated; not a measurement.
{"formula": "Ba2YO3F", "space_group": "P4/nmm", "property": "Seebeck coefficient against doping and temperature", "of": {"carriers": "holes"}, "method": {"name": "Boltzmann equation at a constant relaxation time, on HSE06's bands with spin–orbit coupling, as our own script fitted them to its levels and r²SCAN's", "program": "The DFT code and BoltzTraP2 26.3.1", "known_error": "In our only tests with gaps over 1 eV in r²SCAN, on three oxides and TiCoSb, whose gaps reach 2.2 eV, it fell short of all 14 measured coefficients, typically by a third. Our checks add no k-points between the lines that a note describes, so a value can occasionally be off by several times what they show, above all where many bands cross near an edge, as in a supercell."}, "notes": ["Each mass is that of one parabolic band with as many holes and the same conductivity or Seebeck coefficient.", "While one sign of carrier conducts, the coefficient depends on how the relaxation time changes with energy, and not on its length. The second set of values has scattering in proportion to the density of states, which in doped crystals missed measurements by more, nearly always falling short, and sometimes had the wrong sign.", "Doping only moves the Fermi level in the static crystal's bands, which is crude at 10²¹ per cm³. Phonon drag and polarons are left out, and whether the crystal can be so doped or so heated isn't calculated.", "The remaining notes are on the crystal's structure and ground state.", "The gap in r²SCAN is typically 20 to 30% too narrow, by our tests."], "caution": "Some of these results are doubtful; see the notes after them.", "values": {"net_doping_per_cm3": [1e+18, 1e+19, 1e+20, 1e+21], "seebeck_coefficient_microvolt_per_K": {"300 K": [603, 406, 224, 123], "600 K": [754, 556, 362, 191], "900 K": [814, 616, 419, 228]}, "seebeck_coefficient_with_scattering_by_density_of_states_microvolt_per_K": {"300 K": [528, 331, 144, 5], "600 K": [642, 444, 250, 81], "900 K": [716, 517, 320, 136]}, "seebeck_coefficient_by_axis_microvolt_per_K": {"a": {"300 K": [603, 406, 224, 122], "600 K": [754, 556, 362, 191], "900 K": [814, 616, 418, 228]}, "c": {"300 K": [null, null, null, null], "600 K": [null, null, null, null], "900 K": [null, null, null, null]}}, "conductivity_over_relaxation_time_1e18_per_ohm_m_s": {"300 K": [0.019, 0.19, 1.8, 13], "600 K": [0.013, 0.13, 1.3, 11], "900 K": [0.0094, 0.094, 0.93, 8.5]}, "conductivity_over_relaxation_time_by_axis_1e18_per_ohm_m_s": {"a": {"300 K": [0.029, 0.28, 2.7, 19], "600 K": [0.019, 0.19, 1.9, 16], "900 K": [0.014, 0.14, 1.4, 13]}, "c": {"300 K": [null, null, null, null], "600 K": [null, null, null, null], "900 K": [null, null, null, null]}}, "fermi_level_below_the_valence_band_top_eV": {"300 K": [-0.12, -0.06, 0.01, 0.11], "600 K": [-0.31, -0.19, -0.07, 0.07], "900 K": [-0.54, -0.36, -0.18, 0.01]}, "conductivity_mass_in_electron_masses": {"300 K": [1.5, 1.5, 1.6, 2.2], "600 K": [2.2, 2.2, 2.2, 2.6], "900 K": [3.0, 3.0, 3.0, 3.3]}, "seebeck_mass_in_electron_masses": {"300 K": [2.3, 2.4, 2.5, 4.6], "600 K": [3.8, 3.8, 3.9, 4.5], "900 K": [4.0, 4.0, 4.0, 4.1]}, "highest_power_factor_over_relaxation_time_1e10_W_per_m_K2_s": {"300 K": 19, "600 K": 40, "900 K": 44}, "doping_at_that_power_factor_per_cm3": {"300 K": 1e+21, "600 K": 1e+21, "900 K": 1e+21}, "seebeck_coefficient_at_that_power_factor_microvolt_per_K": {"300 K": 123, "600 K": 191, "900 K": 228}, "gap_of_these_bands_eV": 4.9}, "structure": {"origin_choice": 2, "cell": {"a": 4.367, "c": 13.661}, "sites": [["Ba", "2c", 0.25, 0.25, 0.1017], ["Ba", "2c", 0.25, 0.25, 0.38], ["Y", "2c", 0.25, 0.25, 0.7595], ["O", "2c", 0.25, 0.25, 0.919], ["O", "4f", 0.75, 0.25, 0.2642], ["F", "2c", 0.25, 0.25, 0.5746]], "relaxed_in": "r²SCAN", "starting_structure": "a calculated one, made by putting other elements into a structure from the Materials Project or the Crystallography Open Database and relaxing it with the learned potential PET-OMat"}, "ground_state": {"method": "r²SCAN", "program": "dft", "energy_above_hull_meV_per_atom": 7, "magnetic_order": "none"}, "notes_on_the_results": {"notes": ["The bands are r²SCAN's, corrected by a fit to HSE06's own levels at 37 k-points. Near the edges the fit misses a point that is left out of it by about 5 meV, on average.", "The bands have a gap of 4.90 eV, against a gap of 3.83 eV in r²SCAN with spin–orbit coupling.", "The sums count the calculated bands' states within 1.2 eV of the band edges, with BoltzTraP2's limit on the Fermi function's argument (fd._FD_XMAX) set to 60. For the second set, our script finds the mean squared velocity at each energy in bins of 0.005 meV, on up to eight randomly shifted k-meshes.", "BoltzTraP2 interpolated the bands from 333 k-points that symmetry leaves distinct, and misses further points near the edges by about 1 meV. The crystal's lattice planes lie up to 13.7 Å apart, so each k-point near a band edge was put on a line of 16 across the zone, at right angles to those planes. As a check, the sums were repeated with lines of half as many, and with a Fourier series that is smoother from one line to the next, each time with other random shifts. That changes the given tables of Seebeck coefficients and conductivities by 3% or less, with a coefficient's size taken as at least 86 μV/K and at most 500. The values along an axis are null wherever it conducts under 2% as well as the best, since the fit's errors of a few meV can exceed the bands' own dispersion along it.", "The values without an axis are for grains of all orientations side by side. It can conduct under 5% as well along c as it does at best, so the coefficient there is of little use.", "The highest power factor is sought among the dopings of 10¹⁷ to 10²¹ per cm³ that give the coefficient the carriers' own sign, and leave the Fermi level within 0.5 eV of the gap. At 300, 600 and 900 K it is still rising at one of those limits."]}, "run_times": {"this_property": ["r²SCAN+SOC single point with band energies, 5 runs (14 atoms, 32 k-points): from 10 s (bands at 6 k-points) to 18 s (bands at 40 k-points) on 16 vCPUs (AMD EPYC), summing to 74 s.", "Gaussian-process model of a hybrid's correction to the bands, 3 runs: 1 to 2 s each on 4 vCPUs (AMD EPYC), summing to 5 s.", "HSE06+SOC single point with band energies, 2 runs (14 atoms, 16 k-points, light settings): 58 s (bands at 13 k-points) and 98 s (bands at 18 k-points) on 16 vCPUs (AMD EPYC).", "r²SCAN+SOC single point with band energies, 3 runs (14 atoms, 32 k-points): from 65 s to 74 s (both of those: bands at 85 k-points) on 16 vCPUs (Intel Xeon), summing to 3.5 min.", "BoltzTraP2, band interpolation and Boltzmann transport, 3 runs (14 atoms, 16 bands): from 18 s (181 irreducible k-points) to 24 s (333 irreducible k-points) on 4 vCPUs (Intel Xeon), summing to 64 s.", "Together these used 2.0 vCPU-hours."]}}